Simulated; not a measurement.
{"formula": "YScPt2", "space_group": "P4/mmm", "property": "orbital make-up of the electronic states", "method": {"name": "r²SCAN, with Löwdin's projections of the states", "program": "our DFT code", "known_error": "In our tests on 61 crystals, our DFT code and VASP agreed within 0.05 eV on a centre and 1 point on a share nine times in ten, but another choice of orbitals often changes a share by 10 to 60% of itself, and typically moves a centre by 0.1 eV, or by 0.3 for an early metal's d and 0.7 for a metal's p."}, "notes": ["Our DFT code projects the states on free atoms' orbitals, made orthogonal by Löwdin's method, and our own script averages over energy, so counts and shares are approximate.", "A shell's centre is the mean energy of the middle 80% of its filled states, over all its element's atoms, and its marks are the means around their 10% and 90% points. Its count includes its share of the bonds, so a formally empty shell has one too.", "Energies are from the Fermi level, and states are counted down to −12 eV, or −17 for Y 4d and Sc 3d. A shell may have gaps between its marks, so its centre is a mean and needn't be a level. Weight in a distant band can pull a mark far out, and the centre too.", "Densities of states are of both spins, and are converged to about 5%, except beside narrow peaks and in dips. Those at the Fermi level are averaged over about 0.1 eV, so beside a steep edge they take in its tail.", "The rest of the states lies in shells that aren't named, such as most elements' outer s, or in no orbital, as between the atoms. Most metals' empty p shells aren't projected on, so their neighbours' counts and shares take in part of that weight.", "The d shells of Y and Sc are wide enough to take in part of the neighbours' states, so their weight in the filled states and at the Fermi level can be too high.", "These states are calculated without spin–orbit coupling, which would split Pt 5d."], "structure": {"cell": {"a": 3.371, "c": 6.823}, "sites": [["Y", "1a", 0, 0, 0], ["Sc", "1b", 0, 0, 0.5], ["Pt", "2h", 0.5, 0.5, 0.2737]], "relaxed_in": "r²SCAN", "starting_structure": "a calculated one from the Alexandria database"}, "values": {"filled_shells": {"Y 4d": {"electrons_per_atom": 2.1, "centre_eV": -3.08, "lower_mark_eV": -5.2, "upper_mark_eV": -0.5}, "Sc 3d": {"electrons_per_atom": 1.8, "centre_eV": -3.05, "lower_mark_eV": -5.1, "upper_mark_eV": -0.4}, "Pt 5d": {"electrons_per_atom": 9.0, "centre_eV": -3.65, "lower_mark_eV": -4.8, "upper_mark_eV": -2.3}}, "states_at_the_fermi_level_per_eV_per_atom": 0.52, "mean_states_per_eV_per_atom_in_ranges_from_the_fermi_level": {"−1.5 to 0 eV": 0.4, "−0.3 to 0 eV": 0.49, "0 to 0.3 eV": 0.63, "0 to 1.5 eV": 0.85}, "shares_at_the_fermi_level_percent": {"Sc 3d": 26, "Y 4d": 24, "Pt 5d": 20, "the rest": 29}, "states_at_the_fermi_level_per_eV_per_atom_of_its_element": {"Y 4d": 0.5, "Sc 3d": 0.55, "Pt 5d": 0.21}}, "ground_state": {"method": "r²SCAN", "program": "our DFT code", "energy_above_hull_meV_per_atom": 64, "magnetic_order": "none"}, "notes_on_the_results": {"notes": ["Within 1.5 eV of the Fermi level the density of states, per eV and atom and averaged over about 0.1 eV, is highest (1.26) at the upper end of that range. Within 1.5 eV of the Fermi level it is lowest (0.23) at −1.20 eV.", "The remaining notes are on the crystal's structure and ground state.", "The crystal lies 64 meV per atom above another structure of this formula, one from our own calculations in space group Cmcm."]}, "run_times": {"this_property": ["Our DFT code, r²SCAN single point with density of states (4 atoms, 605 k-points, 3,610-point k-mesh for the density of states): 36 s on 4 vCPUs (Intel Xeon)."]}}